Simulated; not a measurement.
{"material": "AlN with Zn on 8.33% of the cation sites and Zr on 8.33% of the cation sites, as a (0001) film at -1% biaxial strain", "series": ["AlN with 4 X on cation sites and 4 Zr on cation sites, in a cell of 48 formula units, as a film at -1% strain: the element X changes", "AlN with 4 Zn on cation sites and 4 X on cation sites, in a cell of 48 formula units, as a film at -1% strain: the element X changes", "AlN with 4 Zn on cation sites and 4 Zr on cation sites, in a cell of 48 formula units, as a film: the strain changes", "AlN with n Zn on cation sites and n Zr on cation sites, in a cell of 48 formula units, as a film at -1% strain: the number n changes"], "method": "Plane-wave PAW DFT in our DFT code, with static nuclei, in a neutral periodic cell of 48 formula units, Al40Zn4Zr4N48. Structures were searched with the learned potential PET-MAD, which also proposed the steps, and relaxed on r²SCAN+rVV10's forces at the k-point (¼, ¼, ¼). Values in r²SCAN, PBEsol and LDA are each relaxed again in that functional, on its own lattice, and HSE06's are single points on the r²SCAN+rVV10 structures. Energies, gaps and charges are taken on four k-points that include Γ, after a search for lower electronic states, which also tries spin in the main method, and in the others if the gap is narrow. A gap is between the last filled and the first empty level there, a defect's included. The smooth cutoff is centred at 570 eV, or 510 eV in HSE06. The film is a bulk cell with no surfaces, whose plane is held at this strain from the same composition's stress-free wurtzite phase (positive is tensile). Its height is free. The cations are in one fixed quasi-random arrangement. Coordinations are Hoppe's effective ones, with their weighted bond lengths. The dopants' and vacancies' sites aren't searched again in the reversed state, so it can differ in energy. Uniform reversal is a climbing elastic band on which the columns of atoms along c are held in step. The atoms are otherwise free. A barrier is its top over the starting state. That top wasn't tested for a second unstable direction, so a lower way may lie beside it. The polarisation is half the charge that a reversal moves along c, by Berry phases. Those phases, and the images' and the reversed state's energies, are at (¼, ¼, ¼). The steepest slope is the field along c at which the band's own path would run downhill throughout. Nothing is relaxed in a field, so it only estimates the intrinsic coercive field. Real films switch by nuclei and moving walls, at lower fields. The free path holds no atoms, and its barrier depends on the cell's size. It was searched with PET-MAD, on which its way between the saddles rests. The other methods have only the saddle that is highest in the main one.", "known_errors": ["The checks against measurements give mean differences, for r²SCAN+rVV10 unless another method is named. Our marks were set beforehand. A value's is in brackets, and changes between compositions or stresses have to be within 50% of their size, with 80% going the right way.", "The polarisation, against the remanent one of AlScN, AlBN, AlYN, AlGdN, GaScN and ZnMgO films: 7% off on 15 values (mark 10%); the changes are 37% off; 6 of 6 go the right way. This met our marks.", "The steepest slope of a uniform reversal's energy against its polarisation, in stress-free cells, against alloy films' coercive fields: 4.0 times as large on 9 values (mark 50%). This missed our marks. In clamped AlScN it's 6 times. Films switch by nuclei and moving walls.", "That slope's relative changes, against those of coercive fields: the changes are 39% off; 12 of 14 go the right way. This met our marks.", "Barriers have no measured values. Other dopants weren't checked, nor the effects of vacancies.", "VASP's r²SCAN+rVV10 differs by 1% on 6 barriers (of 228 meV per formula unit on average).", "In undoped crystals, on 24 barriers (of 409 meV per formula unit on average), the differences from the RPA are 3% for r²SCAN+rVV10, 4% for r²SCAN, 8% for PBEsol, 4% for LDA and 2% for HSE06.", "The free path is searched twice, the second time harder, and the lower sound one is kept. ", "Our DFT code warns that the Berry phases' mesh is coarse, but 2×2×4 k-points changed 7 polarisations by 0.2% at most.", "Another quasi-random arrangement of the dopants changed 12 uniform barriers by 4% on average, and 19 meV per formula unit at most."], "starting_state": {"r²SCAN+rVV10": {"a_A": 3.133, "c_A": 5.048, "c_over_a": 1.611, "mean_u": 0.3818, "least_and_most_buckling_of_a_column_A": [0.36, 0.67], "volume_per_cation_site_A3": 21.45, "by_element": {"Al": {"coordination": 4.0, "bond_A": 1.886, "bader_charge_e": 2.5}, "Zn": {"coordination": 3.9, "bond_A": 2.025, "bader_charge_e": 1.09}, "Zr": {"coordination": 4.0, "bond_A": 2.047, "bader_charge_e": 2.28}, "N": {"coordination": 3.9, "bond_A": 1.904, "bader_charge_e": -2.36}}, "mean_stress_in_the_plane_GPa": -4.3}, "gap_eV": {"r²SCAN+rVV10": 2.73, "HSE06": 3.55}}, "uniform_reversal": {"by the layered hexagonal structure": {"motion": "Each buckled layer flattens, and buckles the other way.", "barrier_meV_per_formula_unit": {"r²SCAN+rVV10": 428.9, "r²SCAN": 431.2, "PBEsol": 391.3, "LDA": 402.1, "HSE06": 423.2}, "polarisation_uC_per_cm2": {"r²SCAN+rVV10": 130.4, "r²SCAN": 130.2, "PBEsol": 129.5, "LDA": 131.4}, "steepest_slope_as_a_field_there_and_back_MV_per_cm": {"r²SCAN+rVV10": [35.2, 35.5], "r²SCAN": [35.4, 35.6], "PBEsol": [32.2, 32.5], "LDA": [33.4, 33.7]}, "reversed_state's_energy_meV_per_formula_unit": {"r²SCAN+rVV10": 2.4, "r²SCAN": 2.6, "PBEsol": 2.0, "LDA": 1.7}, "r²SCAN+rVV10": {"anions'_mean_travel_against_the_cations_A": 1.187, "effective_charge_of_an_anion_over_that_travel_e": -2.94, "images": {"charge_switched_uC_per_cm2": [0.0, 8.2, 22.3, 44.1, 71.6, 101.0, 130.7, 160.0, 189.3, 216.8, 238.6, 252.6, 260.9], "energy_meV_per_formula_unit": [0.0, 21.5, 83.4, 184.5, 304.8, 396.0, 428.9, 397.1, 306.5, 185.8, 83.8, 23.1, 2.4], "largest_force_left_eV_per_A": 0.03}}, "top": {"r²SCAN+rVV10": {"a_A": 3.133, "c_A": 4.61, "c_over_a": 1.471, "mean_u": 0.4996, "least_and_most_buckling_of_a_column_A": [0.0, 0.04], "volume_per_cation_site_A3": 19.59, "by_element": {"Al": {"coordination": 3.3, "bond_A": 1.809, "bader_charge_e": 2.52}, "Zn": {"coordination": 3.3, "bond_A": 1.911, "bader_charge_e": 1.11}, "Zr": {"coordination": 3.9, "bond_A": 2.002, "bader_charge_e": 2.29}, "N": {"coordination": 3.3, "bond_A": 1.827, "bader_charge_e": -2.38}}, "mean_stress_in_the_plane_GPa": -34.5}, "gap_eV": {"r²SCAN+rVV10": 2.2, "HSE06": 2.93}}}}, "lowest_free_path_found": {"search": "PET-MAD relaxed 10 paths, towards 1 reversed state. The one that was kept, by its r²SCAN+rVV10 top, began as the route by the layered hexagonal structure, taken by single columns. It has 20 high summits in PET-MAD, of which r²SCAN+rVV10 refined 1.", "barrier_meV_per_formula_unit": {"r²SCAN+rVV10": 87.3, "r²SCAN": 83.3, "PBEsol": 85.0, "LDA": 88.8, "HSE06": 83.1}, "r²SCAN+rVV10": {"barrier_eV_per_cell": 4.19, "barrier_over_the_lowest_uniform_one": 0.2, "columns_at_the_top": {"under a fifth of the way": 13, "on their way": 2, "over four fifths of the way": 9}}, "top": {"r²SCAN+rVV10": {"a_A": 3.133, "c_A": 5.127, "c_over_a": 1.636, "mean_u": 0.4784, "least_and_most_buckling_of_a_column_A": [-0.68, 0.71], "volume_per_cation_site_A3": 21.79, "by_element": {"Al": {"coordination": 3.9, "bond_A": 1.877, "bader_charge_e": 2.5}, "Zn": {"coordination": 3.7, "bond_A": 2.006, "bader_charge_e": 1.08}, "Zr": {"coordination": 4.0, "bond_A": 2.051, "bader_charge_e": 2.3}, "N": {"coordination": 3.8, "bond_A": 1.895, "bader_charge_e": -2.37}}, "mean_stress_in_the_plane_GPa": -5.8}, "gap_eV": {"r²SCAN+rVV10": 2.66, "HSE06": 3.51}}}, "changes": {"from": "AlN with Zn on 8.33% of the cation sites and Zr on 8.33% of the cation sites, as a (0001) film at 0% biaxial strain", "the barrier to uniform reversal by the layered hexagonal structure, in meV per formula unit": {"r²SCAN+rVV10": 70.9, "r²SCAN": 68.9, "PBEsol": 69.7, "LDA": 73.0, "HSE06": 69.6, "methods_agree_on_the_sign": "yes"}, "the barrier on the lowest free path found, in meV per formula unit": {"r²SCAN+rVV10": 0.1, "r²SCAN": -0.2, "PBEsol": -0.7, "LDA": 0.0, "HSE06": -1.1, "methods_agree_on_the_sign": "too close to tell"}, "the polarisation that reverses by the layered hexagonal structure, in μC/cm²": {"r²SCAN+rVV10": 5.2, "r²SCAN": 5.2, "PBEsol": 5.5, "LDA": 5.6, "methods_agree_on_the_sign": "yes"}}, "r²SCAN+rVV10_structure_at_the_top_by_the_layered_hexagonal_structure": {"cell_A": [[9.399, 0.0, 0.0], [0.0, 10.853, 0.0], [0.0, 0.0, 9.22]], "fractional_positions": {"Al": "0.0043 0.9992 0.9690; 0.1669 0.2445 0.9681; 0.0005 0.1625 0.2175; 0.1679 0.4109 0.2012; 0.9932 0.9993 0.4721; 0.1594 0.2464 0.4719; 0.0001 0.1640 0.7230; 0.1634 0.4096 0.7390; 0.0021 0.5030 0.9553; 0.1675 0.7565 0.9438; 0.0037 0.6739 0.2153; 0.1668 0.9263 0.2356; 0.9992 0.5027 0.4879; 0.1627 0.7547 0.4951; 0.9997 0.6677 0.7251; 0.1666 0.9249 0.7067; 0.3302 0.0024 0.9685; 0.4975 0.2469 0.9573; 0.3315 0.1696 0.2295; 0.4995 0.4015 0.2089; 0.5084 0.2432 0.4808; 0.3310 0.1654 0.7099; 0.3363 0.4967 0.9596; 0.4961 0.7525 0.9413; 0.4964 0.9322 0.2225; 0.4996 0.7562 0.4995; 0.4994 0.9254 0.7194; 0.8350 0.2490 0.9546; 0.6646 0.1594 0.2039; 0.6710 0.9989 0.4726; 0.8316 0.2461 0.4870; 0.6681 0.1606 0.7344; 0.8373 0.4147 0.7220; 0.6655 0.4988 0.9463; 0.8352 0.7500 0.9541; 0.8353 0.9222 0.2054; 0.6704 0.4989 0.4963; 0.8353 0.7528 0.4884; 0.6687 0.6697 0.7217; 0.8331 0.9198 0.7350", "Zn": "0.3348 0.0043 0.4706; 0.5045 0.4088 0.7298; 0.3310 0.6667 0.7220; 0.6634 0.9968 0.9697", "Zr": "0.3244 0.6677 0.2152; 0.3363 0.4913 0.4899; 0.8397 0.4134 0.2226; 0.6646 0.6737 0.2216", "N": "0.0000 0.0017 0.2195; 0.1610 0.2487 0.2179; 0.9959 0.1646 0.4743; 0.1503 0.4095 0.4711; 0.9978 0.0008 0.7217; 0.1639 0.2473 0.7220; 0.9990 0.1661 0.9664; 0.1659 0.4142 0.9677; 0.0195 0.5120 0.2164; 0.1539 0.7651 0.2218; 0.9989 0.6661 0.4812; 0.1582 0.9180 0.4745; 0.0014 0.4996 0.7269; 0.1593 0.7577 0.7174; 0.0029 0.6678 0.9592; 0.1664 0.9175 0.9680; 0.3289 0.0068 0.2064; 0.5018 0.2397 0.2178; 0.3320 0.1811 0.4703; 0.5200 0.4073 0.4556; 0.3311 0.0025 0.7328; 0.5013 0.2377 0.7204; 0.3321 0.1693 0.9694; 0.5024 0.4150 0.9807; 0.3350 0.4820 0.2190; 0.4934 0.7703 0.2208; 0.3323 0.6764 0.4615; 0.5061 0.9166 0.4765; 0.3268 0.4924 0.7223; 0.5065 0.7548 0.7200; 0.3310 0.6644 0.9758; 0.4903 0.9131 0.9652; 0.6692 0.9978 0.2344; 0.8325 0.2354 0.2175; 0.6719 0.1643 0.4734; 0.8362 0.4158 0.4747; 0.6703 0.9985 0.7078; 0.8341 0.2504 0.7245; 0.6683 0.1732 0.9651; 0.8356 0.4181 0.9701; 0.6551 0.4933 0.2197; 0.8460 0.7579 0.2180; 0.6663 0.6660 0.4751; 0.8343 0.9133 0.4713; 0.6767 0.5042 0.7232; 0.8335 0.7512 0.7248; 0.6647 0.6666 0.9678; 0.8416 0.9131 0.9692"}}, "run_times": ["one route's r²SCAN+rVV10 relaxations and elastic bands in our DFT code, with starts and steps from PET-MAD (96 atoms): 600 s on 8 vCPUs (AMD EPYC 9755).", "a search for paths with PET-MAD, and its r²SCAN+rVV10 saddles in our DFT code, 2 runs (96 atoms): 3,222 to 4,070 s each on 16 vCPUs (AMD EPYC, AMD EPYC 9755).", "r²SCAN+rVV10 single points in our DFT code, with a search for lower electronic states and Bader charges (96 atoms): 399 s on 8 vCPUs (AMD EPYC 9755).", "the phases, bands and saddle relaxed again in r²SCAN, in our DFT code, with steps from PET-MAD (96 atoms): 372 s on 8 vCPUs (AMD EPYC 9755).", "r²SCAN single points in our DFT code, with a search for lower electronic states (96 atoms): 156 s on 8 vCPUs (AMD EPYC 9755).", "the phases, bands and saddle relaxed again in PBEsol, in our DFT code, with steps from PET-MAD (96 atoms): 328 s on 8 vCPUs (AMD EPYC 9755).", "PBEsol single points in our DFT code, with a search for lower electronic states (96 atoms): 65 s on 8 vCPUs (AMD EPYC 9755).", "the phases, bands and saddle relaxed again in LDA, in our DFT code, with steps from PET-MAD (96 atoms): 541 s on 8 vCPUs (AMD EPYC 9755).", "LDA single points in our DFT code, with a search for lower electronic states (96 atoms): 54 s on 8 vCPUs (AMD EPYC 9755).", "HSE06 single points in our DFT code, with a search for lower electronic states (96 atoms): 25 s on one H100.", "r²SCAN+rVV10 single points in our DFT code, with a search for lower electronic states and Berry phases (96 atoms): 342 s on 8 vCPUs (AMD EPYC 9755).", "r²SCAN single points in our DFT code, with a search for lower electronic states and Berry phases (96 atoms): 457 s on 8 vCPUs (AMD EPYC 9755).", "PBEsol single points in our DFT code, with a search for lower electronic states and Berry phases (96 atoms): 124 s on 8 vCPUs (AMD EPYC 9755).", "LDA single points in our DFT code, with a search for lower electronic states and Berry phases (96 atoms): 108 s on 8 vCPUs (AMD EPYC 9755)."]}